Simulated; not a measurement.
{"formula": "LiNb2O4", "space_group": "Pnnm", "property": "electric field gradients and quadrupole couplings", "method": {"name": "r²SCAN", "program": "dft", "known_error": "In our tests on 74 crystals, none a known magnet or with a U, 83 quadrupole couplings lay typically 10% from the measured ones, but small ones can be far off, and in four salts with nearly degenerate d orbitals Fe's Mössbauer splittings were mostly 1.6 to 3 times too large."}, "notes": ["The gradients are for atoms at rest. Vzz is the tensor's principal value of largest size. A coupling is the size of eQVzz/h, for the isotope's tabulated quadrupole moment Q (Stone, IAEA, INDC(NDS)-0833, 2021). A site's number counts its element's sites in the structure's order.", "The gradients are those of the magnetic state, whose order, uneven filling of the orbitals or slight distortion can give a site a gradient or an asymmetry that the structure's symmetry forbids. Where it makes a site's atoms differ, the largest is given. An NQR line leaves out the hyperfine field of that order, which would split it.", "The remaining notes are on the crystal's structure and ground state.", "Without a U, r²SCAN can turn an insulating oxide or halide with moments into a metal.", "r²SCAN can give a metal moments that are too large, or that the real one lacks, and can choose the wrong order."], "caution": "Some of these results are doubtful; see the notes after them.", "structure": {"cell": {"a": 5.101, "b": 10.465, "c": 2.933}, "sites": [["Li", "2a", 0, 0, 0], ["Nb", "4g", 0.3546, 0.2434, 0], ["O", "4g", 0.3018, 0.8628, 0], ["O", "4g", 0.329, 0.6286, 0]], "relaxed_in": "r²SCAN", "starting_structure": "a calculated one from the Materials Project"}, "values": {"sites": {"Li": {"Vzz_1e21_V_per_m2": -0.09, "asymmetry": 0.62, "isotope": "7Li", "quadrupole_coupling_size_MHz": 0.089, "highest_NQR_line_MHz": 0.047}, "Nb": {"Vzz_1e21_V_per_m2": 4.19, "asymmetry": 0.47, "Vzz_axis": "at 68° to its shortest bond (to O)", "isotope": "93Nb", "quadrupole_coupling_size_MHz": 32.4, "highest_NQR_line_MHz": 5.3}, "O1": {"Vzz_1e21_V_per_m2": -2.71, "asymmetry": 0.05, "isotope": "17O", "quadrupole_coupling_size_MHz": 1.68, "highest_NQR_line_MHz": 0.504}, "O2": {"Vzz_1e21_V_per_m2": -2.46, "asymmetry": 0.09, "isotope": "17O", "quadrupole_coupling_size_MHz": 1.52, "highest_NQR_line_MHz": 0.456}}}, "ground_state": {"method": "r²SCAN", "program": "dft", "energy_above_hull_meV_per_atom": 103, "magnetic_order": "ferromagnetic", "kind_of_order_is_decided_in_this_method": false}, "notes_on_the_results": {"notes": ["By Löwdin's projections, Nb's d orbitals hold 3.57 electrons, and dxy + dx²−y² − (dxz + dyz)/2 − dz² is +0.30, with z along the axis of Vzz. These counts move charge from anions to cations, so they compare only between sites with like neighbours, and to about 0.03 electron. A positive imbalance makes Vzz more positive, but uneven p orbitals, which aren't counted, often outweigh it.", "At Li, O1 and O2, a coarser mesh of k-points may change the gradient by up to a quarter, or by 0.04 × 10²¹ V/m² where it is small.", "The remaining notes are on the crystal's structure and ground state.", "The magnetic order is undecided, since a rougher run with opposed spins, which are slight within the atomic spheres, ended near or below parallel spins and wasn't followed up."]}, "run_times": {"this_property": ["r²SCAN single point with electric field gradients, 2 runs (14 atoms, spin-polarised): 30 s (560 k-points) and 55 s (1,152 k-points) on 16 vCPUs (AMD EPYC).", "r²SCAN single point (14 atoms, 560 k-points, spin-polarised): 34 s on 16 vCPUs (AMD EPYC).", "Together these used 32 vCPU-minutes."]}}